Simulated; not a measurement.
{"formula": "GaN", "space_group": "F-43m", "property": "relaxed structure and ground state", "method": {"name": "PBE0", "program": "dft", "in_general": "The crystal is relaxed with density functional theory in a plane-wave PAW code, using PBE0, a hybrid functional with a quarter of exact exchange, with spin. DFT starts from a learned potential's guess (PET-MAD or PET-OMat) where that lies near the starting structure, and from the starting structure too where the guess goes far. A few collinear magnetic orders are tried wherever a moment survives, and the relaxation keeps the starting symmetry unless such an order lowers it. All this is at 0 K, for perfectly ordered crystals, without zero-point energy, spin–orbit coupling, a Hubbard U or long-range dispersion forces. Here r²SCAN relaxes each crystal first and searches its magnetic orders. PBE0 then relaxes it again on a coarser k-mesh, and its energy is corrected to the usual mesh by the change that r²SCAN shows between the two. In HSE06, where we tested it, that leaves an error of about 2 meV per atom in an insulator, and up to 20 in a metal. Where both functionals give a crystal no moments and a gap of over 0.15 eV, and r²SCAN shows that the coarser mesh displaces its structure, that is corrected in the same way."}, "structure": {"cell": {"a": 4.497}, "sites": [["Ga", "4a", 0, 0, 0], ["N", "4c", 0.25, 0.25, 0.25]], "relaxed_in": "PBE0", "starting_structure": "a calculated one from the Open Quantum Materials Database", "before_relaxation": {"space_group": "F-43m", "cell": {"a": 4.516}, "sites": [["Ga", "4a", 0, 0, 0], ["N", "4c", 0.25, 0.25, 0.25]]}}, "values": {"volume_Å3_per_atom": 11.37, "density_g_per_cm3": 6.12, "formation_energy_eV_per_atom": -0.564, "band_gap_eV": 3.69, "least_direct_gap_eV": 3.69, "magnetic_order": "none"}, "notes_on_the_results": {"notes": ["Relaxed GaN: space group F-43m, 2 atoms in the primitive cell, 11.37 Å³ per atom, 6.12 g/cm³", "Neighbours: Ga has 4 N at 1.95 Å [GaN₄ tetrahedron]. N has 4 Ga at 1.95 Å. The shortest Ga–Ga distance is 3.18 Å.", "Formation energy: −0.564 eV per atom, from α-Ga (space group Cmce) and N₂ molecules.", "Magnetism: no moments.", "r²SCAN had relaxed the crystal to 11.37 Å³ per atom.", "Band gap (PBE0): 3.69 eV, direct, at Γ. On this structure r²SCAN's gap is 2.17 eV, and direct."]}, "run_times": {"this_calculation": ["r²SCAN single point, 4 runs (2 atoms): from 1 s to 2 s (both of those: 12×12×12 k-mesh) on 4 vCPUs, summing to 6 s.", "r²SCAN relaxation (2 atoms, 7×7×7 k-mesh, 2 steps): 1 s on 4 vCPUs (Intel Xeon).", "PBE0 relaxation (2 atoms, 6×6×6 k-mesh, 3 steps): 18 s on 16 vCPUs (AMD EPYC).", "r²SCAN single point with band energies, 2 runs (2 atoms, 7×7×7 k-mesh): 2 s (bands at 2 k-points) and 3 s (bands at 96 k-points) on 4 vCPUs (AMD EPYC).", "PBE0 single point (2 atoms, 7×7×7 k-mesh): 5 s on 16 vCPUs (AMD EPYC).", "Together these used 6.9 vCPU-minutes."]}}